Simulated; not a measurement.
{"formula": "La2Mn2Ge2C", "space_group": "C2/m", "property": "magnetic moments under pressure", "method": {"name": "r²SCAN, from cells of slightly less and more volume with the shape and atoms relaxed, at 0 K", "program": "dft", "known_error": "In our tests of r²SCAN on three strongly magnetic metals, the net moment's fall with pressure was within 12% of the measured one in two of them, but three times too small in YFe₂, and in 29 crystals whose d ln m/d ln V was 1 or more, another meta-GGA found no magnetic order in half, and typically differed by a factor of two in the rest."}, "notes": ["The remaining notes are on the crystal's structure and ground state.", "r²SCAN can give a metal moments that are too large, or that the real one lacks, and can choose the wrong order."], "structure": {"cell": {"a": 11.475, "b": 4.175, "c": 7.408, "beta": 129.23}, "sites": [["La", "4i", 0.4369, 0, 0.7114], ["Mn", "4i", 0.1978, 0, 0.0828], ["Ge", "4i", 0.1499, 0, 0.6906], ["C", "2a", 0, 0, 0]], "relaxed_in": "r²SCAN", "starting_structure": "a calculated one from the Alexandria database"}, "values": {"log_moment_slope_with_log_volume": 0.82, "hydrostatic_bulk_modulus_GPa": 80.2}, "ground_state": {"method": "r²SCAN", "program": "dft", "energy_above_hull_meV_per_atom": 0, "magnetic_order": "antiferromagnetic"}, "notes_on_the_results": {"notes": ["With 2% less and more volume (steps of 0.02 in ln V), and the shape and atoms relaxed, in the same magnetic order, the pressure changes by +1.67 and −1.54 GPa, which is a bulk modulus of 80.2 GPa. Each 1% of volume changes a by 0.34%, b by 0.22% and c by 0.33%, and the angles too.", "The integral of the spin density's size, which is 1.16 μB per atom, changes by −1.70% when squeezed and by +1.59% when stretched, so d ln m/d ln V is 0.82."]}, "run_times": {"this_property": ["r²SCAN relaxation in a fixed cell, 7 runs (7 atoms, 672 k-points, spin-polarised): from 52 s to 1.9 min (both of those: 4 steps) on 16 vCPUs, summing to 9.6 min."]}}